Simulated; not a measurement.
{"formula": "Na2CoP2O7", "space_group": "P4_2/mnm", "property": "dielectric response", "method": {"name": "r²SCAN+U (U = 2.3 eV on Co) finite displacements for the vibrations and the Born charges, by forces and Berry phases, and HSE06 perturbation theory for the electronic permittivity, at 0 K, in its magnetic order", "program": "dft", "known_error": "In our tests of this method on magnetic insulators in which HSE06 gave a value, most of them with a U, the electronic permittivity was typically 5% from the measured one (12 crystals, whose mean errors reached 10%), and the static one typically 7% (15, many measured at room temperature, whose mean errors reached 21%)."}, "notes": ["Perturbation theory here doesn't take r²SCAN with spin, so the electronic permittivity is HSE06's, on the same structure.", "The indices and the reflectance, at normal incidence, hold well below the gap and above the vibrations, and the polarisability is by Clausius and Mossotti's relation. A single permittivity is a mean over directions, and the single index and the reflectance follow from the mean electronic permittivity. The principal indices are listed lowest first, and the birefringence is their spread.", "Tensors have x along a and y in the plane of a and b, and a Born tensor is that of the atom at its site's listed position, with a row for each direction of the field. An element's sites are numbered in the structure's order.", "The listed frequencies are harmonic, at Γ and transverse, with each degenerate set given once, and a negative one is imaginary. Stability away from Γ wasn't calculated.", "The remaining notes are on the crystal's structure and ground state.", "A real form can lie above another if it is made at high pressure or temperature. DFT can also misrank two forms, as r²SCAN puts rutile above anatase, and hcp Co above bcc.", "In our tests on oxides, the gap in r²SCAN with a U missed measured ones by 0.5 eV on average, and was about as often too wide as too narrow.", "r²SCAN+U can choose the wrong magnetic order, or give one to a crystal that really has none."], "structure": {"cell": {"a": 7.751, "c": 10.257}, "sites": [["Na", "4f", 0.1451, 0.1451, 0], ["Na", "4g", 0.3064, 0.6936, 0], ["Co", "4d", 0, 0.5, 0.25], ["P", "8j", 0.3616, 0.3616, 0.2083], ["O", "4e", 0, 0, 0.3478], ["O", "8j", 0.3627, 0.3627, 0.3548], ["O", "16k", 0.0803, 0.6935, 0.3561]], "relaxed_in": "r²SCAN+U (U = 2.3 eV on Co)", "starting_structure": "a calculated one from the Materials Project"}, "values": {"static_permittivity": null, "electronic_permittivity": 2.41, "ionic_permittivity": null, "refractive_index": 1.55, "principal_refractive_indices": [1.494, 1.581, 1.581], "birefringence": 0.087, "reflectance_below_the_gap": 0.047, "electronic_polarisability_Å3_per_formula_unit": 11.8, "static_permittivity_tensor": null, "electronic_permittivity_tensor": [[2.5, 0, 0], [0, 2.5, 0], [0, 0, 2.23]], "born_charges_e": [{"site": "Na1", "mean": 1.17, "tensor": [[1.08, 0.08, 0], [0.08, 1.08, 0], [0, 0, 1.33]]}, {"site": "Na2", "mean": 1.15, "tensor": [[1.06, -0.05, 0], [-0.05, 1.06, 0], [0, 0, 1.32]]}, {"site": "Co", "mean": 2.11, "tensor": [[2.52, -0.05, 0], [0.05, 2.52, 0], [0, 0, 1.29]]}, {"site": "P", "mean": 3.29, "tensor": [[3.66, 0.01, -0.06], [0.01, 3.66, -0.06], [0, 0, 2.55]]}, {"site": "O1", "mean": -1.82, "tensor": [[-2.22, 1.24, 0], [1.24, -2.22, 0], [0, 0, -1.03]]}, {"site": "O2", "mean": -1.39, "tensor": [[-1.22, 0.02, 0.05], [0.02, -1.22, 0.05], [-0.02, -0.02, -1.73]]}, {"site": "O3", "mean": -1.6, "tensor": [[-1.29, -0.44, 0.02], [-0.51, -2.37, 0.15], [0.01, 0.05, -1.14]]}], "infrared_active_frequencies_cm-1": [-73, 66, 97, 103, 120, 135, 137, 145, 150, 178, 198, 220, 275, 313, 318, 335, 486, 495, 516, 556, 619, 635, 691, 916, 1017, 1023, 1070, 1169, 1172], "permittivity_that_each_adds": null, "other_optical_frequencies_cm-1": [-96, 11, 23, 28, 73, 73, 77, 79, 80, 88, 100, 103, 112, 118, 133, 142, 142, 143, 144, 149, 155, 159, 159, 174, 190, 201, 204, 215, 222, 230, 231, 231, 237, 244, 266, 300, 307, 311, 321, 328, 458, 466, 468, 482, 483, 495, 498, 499, 508, 510, 511, 513, 515, 548, 594, 629, 639, 659, 684, 703, 715, 903, 1011, 1027, 1036, 1037, 1055, 1056, 1074, 1124, 1145, 1156, 1159, 1184, 1232], "highest_polar_longitudinal_frequency_cm-1": 1227}, "ground_state": {"method": "r²SCAN+U", "program": "dft", "energy_above_hull_meV_per_atom": 11, "magnetic_order": "antiferromagnetic"}, "notes_on_the_results": {"notes": ["The static permittivity is too unsure to count as a result. A vibration at Γ is imaginary, at 96i cm⁻¹, so in r²SCAN+U the crystal would distort, unless zero-point motion or heat holds it. The ions' response holds only at a minimum. Moving the atoms along the vibration at 96i cm⁻¹ would lower the space group to P2_1/c or C2/m, or further, depending on how its components are combined. From the electrons and the real vibrations alone, the static permittivity would be 9.53 in the plane of a and b and 5.57 along c, with a mean of 8.21. That leaves out a polar vibration that came out imaginary or at zero, so a real crystal's value may be far higher for a field along that vibration's dipole.", "The lowest optical vibration's kinetic energy is 92% O, and the highest one's 55% O and 45% P.", "By site, the lowest vibration's kinetic energy is 60% O3 and 31% O1.", "The structure's symmetry forbids piezoelectricity.", "For comparison, the crystal was relaxed again and calculated wholly in PBEsol, with a U of 3.32 eV on Co. Its volume there is 0.5% larger. Its gap on the k-mesh is then 3.38 eV. That gives a mean electronic permittivity of 2.65 and no firm static one, with the lowest vibration at 91i cm⁻¹. That relaxation, and any run in PBEsol with phonons or Berry phases, count in this record's times, but not in its values.", "The remaining notes are on the crystal's structure and ground state.", "The crystal lies 11 meV per atom above another structure of this formula, one built by analogy with a form of Na₂ZnP₂O₇, in space group P2_1/c."]}, "run_times": {"this_property": ["r²SCAN+U finite-difference Γ-point phonons with their ground state (48 atoms, 3×3×3 k-mesh, spin-polarised): 40 min on 16 vCPUs (Intel Xeon).", "r²SCAN+U single point with Berry-phase polarisation, 26 runs (48 atoms, 3×3×3 k-mesh, spin-polarised): 21 s to 1.9 min each on 16 vCPUs, summing to 21 min.", "HSE06 single point (48 atoms, 4 k-points, spin-polarised): 2.6 min on 16 vCPUs (AMD EPYC).", "HSE06 DFPT permittivity and Born charges with their ground state (48 atoms, 4 k-points, further k-points of its own for the field's response, spin-polarised): 7.0 min on 32 vCPUs (Intel Xeon).", "PBEsol+U single point, 2 runs (48 atoms, 3×3×3 k-mesh, spin-polarised): 49 to 50 s each on 4 vCPUs (AMD EPYC).", "PBEsol+U single point (48 atoms, 64 k-points, spin-polarised): 38 s on 16 vCPUs (AMD EPYC).", "PBEsol+U search for the lowest filling of the orbitals (48 atoms, 4 k-points, spin-polarised, light settings): 77 s on 4 vCPUs (AMD EPYC).", "PBEsol+U relaxation (48 atoms, 3×3×3 k-mesh, spin-polarised, 6 steps): 28 s on 16 vCPUs (AMD EPYC).", "PBEsol+U single point with band energies, 2 runs (48 atoms, 64 k-points, spin-polarised): 63 s (bands at 29 k-points) and 64 s (bands at 21 k-points) on 16 vCPUs (AMD EPYC).", "PBEsol+U DFPT Γ-point phonons, permittivity and Born charges with their ground state (48 atoms, 3×3×3 k-mesh, further k-points of its own for the field's response, spin-polarised): 18 min on 16 vCPUs (Intel Xeon).", "Together these used 27 vCPU-hours."]}}